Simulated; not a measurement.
{"material": "PdAs₂ on AlN(000-1)", "family": "contacts to nitride semiconductors", "design": {"semiconductor": "AlN", "face": "(000-1)", "contact": "PdAs2"}, "name": "PdAs₂ on AlN(000-1)", "semiconductor": "AlN", "semiconductor_face": "(000-1)", "contact": "PdAs2", "contact_structure": "relaxed from COD 9012346", "contact_space_group": "Pa-3", "spin": "none, so any magnetic order is left out", "terminating_element": null, "segregated_element": null, "method": "Periodic cells of alternating semiconductor and contact, each with two interfaces and its own orientation of the contact, which takes the strain. The learned potential PET-MAD chose each cell's endings and arrangement. Our DFT code then relaxed all but the semiconductor's middle in r²SCAN (PAW, 480 eV). A barrier joins r²SCAN's Fermi level to the bulk's HSE06 band edges through the electrostatic potential in that middle, with spin–orbit coupling in the valence edge. It is the named face's, and the interface energy is the mean of that face's and the opposite one's. The interface energy is against the bulk semiconductor and the strained contact, whose strain energy is the learned potential's, at the chemical potentials given, which are in the middle of any range that is left free, and against the pure element for any added atoms. That with no reservoir has each cell at the potentials that favour it least, of those that the two crystals allow. A relaxation has settled once its forces are under 0.12 eV/Å and the next step promises under 0.03 eV, or once they are under 0.35 eV/Å and two steps have gained under 0.03 eV.", "check_against_measurements": {"summary": "This method failed its comparison with measurements on such contacts. Against published electron barriers of 13 contacts on GaN and AlN, it was 1.16 eV off (root mean square), though studies of n-type and p-type layers differ by more than that among themselves. Within one study, the difference between two contacts was 1.00 eV off, which is worse than the 0.42 eV of predicting none. AlGaN₂, BN, most compounds and interface energies are unchecked. That comparison came before the search was made to favour stoichiometric faces, and a rerun of most of its cases was still worse than predicting none. The calculated gaps of GaN and AlN are 3.15 and 5.61 eV, against a measured 3.43 (Liu et al., MRS Proceedings) and 6.02 (Physical Review B 82, 075208, 2010). So these values are this method's, and aren't known to be a real contact's.", "properties": {}}, "notes": ["on this polar face the barrier is rough, as the potential's slope in the semiconductor's middle is followed in a straight line to the face", "arsenic's chemical potential is against its layers as r²SCAN relaxed them, which lie much further apart than in grey arsenic", "every interface is clean and at 0 K; the search lets the outer 3 to 4 Å of each crystal mix, which for a reactive metal can take up most or all of the contact, as that may be only 11 Å thick", "the search is short and can miss the lowest arrangement, and the barriers have no image lowering or band bending", "the k-mesh is shifted to leave out the zone's centre, so states at a band's very edge aren't sampled; a negative barrier means that the Fermi level lies in the band, and its size is rough", "VASP supplied the band edges' small steps from the k-mesh to the true extrema, and the spin–orbit shift", "in choosing the cells, any more or less N than a stoichiometric face has was priced at whichever end of the semiconductor's range of chemical potentials favours it least", "the search could add or remove outer atoms, so the element that meets the contact needn't be the one that usually ends this face"], "electron_barrier_eV": 2.91, "hole_barrier_eV": 2.7, "hse06_band_gap_eV": 5.61, "interface_energy_J_per_m2": 2.25, "interface_energy_with_no_reservoir_J_per_m2": 2.32, "values_are": "means over the cells", "cells_without_a_result": 0, "barrier_standard_error_eV": 0.36, "barrier_standard_error_is": "from these cells' scatter", "chemical_potentials_against_the_elements_eV": {"Al": -1.63, "N": -1.63, "Pd": -0.52, "As": -0.26}, "cells": [{"contact_face": "(111)", "contact_strains_percent": [-3.6, -3.6], "area_angstrom2": 58.5, "formula": "Al63As33N63Pd16", "electron_barrier_eV": 3.27, "hole_barrier_eV": 2.34, "interface_energy_J_per_m2": 2.19, "rough_electron_barrier_at_the_opposite_face_eV": 1.88, "k_mesh": [4, 4, 1], "largest_force_eV_per_angstrom": 0.02, "relaxation_settled": true, "thickest_mixed_layer_angstrom": 0.0, "contact_atoms": 49, "contact_atoms_over_3.6_angstrom_from_the_semiconductors": 35, "structure_from_the_learned_potential": {"lattice_angstrom": [[6.212, 5.38, 0.0], [-7.765, 2.69, 0.0], [0.163, -1.501, 38.213]], "species": ["As", "Pd", "Pd", "Pd", "Pd", "As", "As", "As", "As", "As", "As", "Al", "Al", "Al", "Al", "Al", "Al", "Al", "N", "N", "N", "N", "N", "N", "N", "Al", "Al", "Al", "Al", "Al", "Al", "Al", "N", "N", "N", "N", "N", "N", "N", "Al", "Al", "Al", "Al", "Al", "Al", "Al", "N", "N", "N", "N", "N", "N", "N", "Al", "Al", "Al", "Al", "Al", "Al", "Al", "N", "N", "N", "N", "N", "N", "N", "Al", "Al", "Al", "Al", "Al", "Al", "Al", "N", "N", "N", "N", "N", "N", "N", "Al", "Al", "Al", "Al", "Al", "Al", "Al", "N", "N", "N", "N", "N", "N", "N", "Al", "Al", "Al", "Al", "Al", "Al", "Al", "N", "N", "N", "N", "N", "N", "N", "Al", "Al", "Al", "Al", "Al", "Al", "Al", "N", "N", "N", "N", "N", "N", "N", "Al", "Al", "Al", "Al", "Al", "Al", "Al", "N", "N", "N", "N", "N", "N", "N", "As", "As", "As", "Pd", "Pd", "Pd", "Pd", "As", "As", "As", "As", "As", "As", "As", "Pd", "Pd", "Pd", "Pd", "As", "As", "As", "As", "As", "As", "As", "As", "Pd", "Pd", "Pd", "Pd", "As", "As", "As", "As", "As", "As", "As", "As"], "cartesian_positions_angstrom": [[-3.486, 1.58, -14.149], [-5.086, 3.332, -14.727], [-1.144, 2.001, -14.726], [1.968, 4.674, -14.685], [-1.857, 6.106, -14.56], [-0.585, 0.052, -13.027], [0.03, 5.204, -12.941], [-3.092, 4.994, -12.664], [-1.379, 3.244, -12.618], [3.241, 5.207, -12.58], [-5.3, 3.942, -12.331], [0.022, 5.391, -10.322], [-0.027, 0.002, -10.277], [-3.085, 5.364, -10.204], [1.6, 2.625, -10.237], [-1.527, 2.703, -10.174], [-4.693, 2.748, -10.215], [3.079, 5.379, -10.141], [-1.531, 6.281, -9.716], [1.534, 6.314, -9.702], [0.063, 3.596, -9.708], [-1.559, 0.899, -9.675], [-3.098, 3.572, -9.635], [3.118, 3.568, -9.656], [-6.282, 3.559, -9.588], [-1.545, 6.278, -7.76], [1.538, 6.291, -7.751], [0.023, 3.593, -7.754], [-1.545, 0.895, -7.73], [-3.104, 3.581, -7.719], [3.107, 3.575, -7.724], [-6.234, 3.58, -7.697], [0.0, 5.381, -7.192], [3.097, 5.384, -7.205], [-1.534, 2.691, -7.192], [-3.095, 5.381, -7.186], [-4.662, 2.69, -7.17], [6.197, 5.363, -7.16], [1.555, 2.69, -7.167], [-4.658, 2.688, -5.254], [-3.1, 5.381, -5.263], [-1.545, 2.69, -5.264], [0.0, 5.379, -5.266], [-0.005, -0.007, -5.25], [1.553, 2.691, -5.253], [3.102, 5.382, -5.269], [-6.214, 3.585, -4.692], [3.11, 3.588, -4.698], [-3.103, 3.585, -4.698], [-1.551, 6.271, -4.688], [-1.558, 0.897, -4.696], [0.001, 3.588, -4.691], [1.552, 6.273, -4.694], [-6.212, 3.586, -2.781], [3.106, 3.586, -2.781], [-3.106, 3.586, -2.781], [-1.553, 6.276, -2.781], [-1.553, 0.897, -2.781], [0.0, 3.586, -2.781], [1.553, 6.276, -2.781], [-4.659, 2.69, -2.193], [-3.106, 5.38, -2.193], [-1.553, 2.69, -2.193], [0.0, 5.38, -2.193], [0.0, 0.0, -2.193], [1.553, 2.69, -2.193], [3.106, 5.38, -2.193], [-4.659, 2.69, -0.294], [-3.106, 5.38, -0.294], [-1.553, 2.69, -0.294], [0.0, 5.38, -0.294], [0.0, 0.0, -0.294], [1.553, 2.69, -0.294], [3.106, 5.38, -0.294], [-6.212, 3.586, 0.294], [3.106, 3.586, 0.294], [-3.106, 3.586, 0.294], [-1.553, 6.276, 0.294], [-1.553, 0.897, 0.294], [0.0, 3.586, 0.294], [1.553, 6.276, 0.294], [-6.212, 3.586, 2.193], [3.106, 3.586, 2.193], [-3.106, 3.586, 2.193], [-1.553, 6.276, 2.193], [-1.553, 0.897, 2.193], [0.0, 3.586, 2.193], [1.553, 6.276, 2.193], [-4.659, 2.69, 2.781], [-3.106, 5.38, 2.781], [-1.553, 2.69, 2.781], [0.0, 5.38, 2.781], [0.0, 0.0, 2.781], [1.553, 2.69, 2.781], [3.106, 5.38, 2.781], [-4.654, 2.686, 4.681], [-3.107, 5.379, 4.678], [-1.555, 2.689, 4.68], [0.004, 5.38, 4.678], [-0.002, -0.0, 4.682], [1.557, 2.691, 4.682], [3.105, 5.381, 4.68], [-6.208, 3.582, 5.264], [3.11, 3.592, 5.276], [-3.106, 3.588, 5.278], [-1.552, 6.271, 5.268], [-1.558, 0.896, 5.277], [-0.002, 3.587, 5.267], [1.554, 6.274, 5.288], [-6.198, 3.576, 7.154], [-1.558, 6.264, 7.157], [-0.01, 3.584, 7.156], [-3.103, 3.592, 7.18], [3.115, 3.605, 7.178], [-1.572, 0.896, 7.18], [1.563, 6.276, 7.197], [1.551, 2.688, 7.72], [-1.552, 8.06, 7.724], [-1.551, 2.69, 7.771], [-0.006, 5.374, 7.781], [-3.106, 5.386, 7.779], [-4.647, 2.694, 7.785], [3.1, 5.381, 7.822], [1.604, 2.705, 9.577], [6.164, 5.393, 9.583], [0.035, 5.403, 9.666], [-1.6, 2.664, 9.676], [-3.158, 5.354, 9.693], [-4.582, 2.672, 9.702], [3.092, 5.371, 9.79], [-6.223, 3.576, 10.124], [0.019, 3.562, 10.201], [-1.564, 6.29, 10.223], [-1.529, 0.887, 10.237], [3.077, 3.557, 10.266], [1.521, 6.293, 10.299], [-3.071, 3.607, 10.297], [-6.275, 3.588, 11.998], [0.105, 3.299, 12.069], [-1.581, 6.35, 12.114], [-1.014, 0.939, 12.389], [2.734, 3.048, 12.429], [0.948, 6.679, 12.444], [-2.35, 3.965, 12.482], [2.992, 5.364, 13.082], [-3.885, 2.797, 14.235], [-0.941, 3.768, 14.599], [-4.838, 4.999, 14.748], [-0.644, 1.367, 14.783], [0.16, 6.962, 14.81], [2.898, 5.344, 15.562], [0.545, 4.999, 16.288], [-3.374, 6.289, 16.32], [-6.464, 3.662, 16.227], [-2.571, 2.225, 16.298], [-1.861, 4.547, 16.904], [0.979, 2.965, 17.685], [-4.53, 2.934, 17.693], [-1.807, 7.662, 17.681], [0.985, 6.146, 18.477], [3.189, 3.396, 18.528], [-1.723, 1.31, 18.489], [-1.762, 4.498, 19.367], [-4.098, 4.075, 19.931], [-0.221, 2.708, 19.919], [2.894, 5.414, 19.925], [-0.985, 6.743, 19.902], [-6.426, 3.613, 20.532], [-3.675, 2.058, 21.328], [4.821, 4.684, 21.339], [1.319, 4.081, 21.346], [-3.645, 5.224, 22.181], [-1.46, 2.548, 22.152], [-0.191, 5.797, 22.106], [-6.414, 3.626, 22.963]]}, "structure_relaxed_in_r2scan": {"lattice_angstrom": [[6.212, 5.38, 0.0], [-7.765, 2.69, 0.0], [0.138, -1.545, 38.221]], "species": ["As", "Pd", "Pd", "Pd", "Pd", "As", "As", "As", "As", "As", "As", "Al", "Al", "Al", "Al", "Al", "Al", "Al", "N", "N", "N", "N", "N", "N", "N", "Al", "Al", "Al", "Al", "Al", "Al", "Al", "N", "N", "N", "N", "N", "N", "N", "Al", "Al", "Al", "Al", "Al", "Al", "Al", "N", "N", "N", "N", "N", "N", "N", "Al", "Al", "Al", "Al", "Al", "Al", "Al", "N", "N", "N", "N", "N", "N", "N", "Al", "Al", "Al", "Al", "Al", "Al", "Al", "N", "N", "N", "N", "N", "N", "N", "Al", "Al", "Al", "Al", "Al", "Al", "Al", "N", "N", "N", "N", "N", "N", "N", "Al", "Al", "Al", "Al", "Al", "Al", "Al", "N", "N", "N", "N", "N", "N", "N", "Al", "Al", "Al", "Al", "Al", "Al", "Al", "N", "N", "N", "N", "N", "N", "N", "Al", "Al", "Al", "Al", "Al", "Al", "Al", "N", "N", "N", "N", "N", "N", "N", "As", "As", "As", "Pd", "Pd", "Pd", "Pd", "As", "As", "As", "As", "As", "As", "As", "Pd", "Pd", "Pd", "Pd", "As", "As", "As", "As", "As", "As", "As", "As", "Pd", "Pd", "Pd", "Pd", "As", "As", "As", "As", "As", "As", "As", "As"], "cartesian_positions_angstrom": [[-3.454, 1.605, -14.148], [-5.019, 3.402, -14.723], [-1.112, 2.013, -14.726], [2.003, 4.721, -14.717], [-1.838, 6.137, -14.522], [-0.556, 0.073, -12.99], [0.039, 5.243, -12.948], [-3.088, 4.957, -12.684], [-1.332, 3.235, -12.626], [3.244, 5.19, -12.595], [-5.322, 3.949, -12.332], [0.016, 5.396, -10.358], [-0.036, -0.002, -10.316], [-3.089, 5.36, -10.242], [1.597, 2.624, -10.258], [-1.532, 2.7, -10.202], [-4.696, 2.743, -10.236], [3.082, 5.385, -10.172], [-1.539, 6.278, -9.707], [1.533, 6.311, -9.693], [0.058, 3.598, -9.704], [-1.56, 0.9, -9.661], [-3.102, 3.57, -9.63], [3.115, 3.57, -9.656], [-6.285, 3.558, -9.587], [-1.547, 6.278, -7.781], [1.536, 6.29, -7.77], [0.022, 3.595, -7.776], [-1.547, 0.894, -7.749], [-3.106, 3.581, -7.737], [3.107, 3.575, -7.747], [-6.239, 3.577, -7.715], [-0.002, 5.381, -7.184], [3.094, 5.383, -7.194], [-1.535, 2.693, -7.183], [-3.097, 5.38, -7.178], [-4.665, 2.691, -7.162], [6.194, 5.363, -7.149], [1.554, 2.69, -7.162], [-4.66, 2.688, -5.261], [-3.102, 5.381, -5.27], [-1.547, 2.691, -5.271], [-0.002, 5.379, -5.273], [-0.007, -0.008, -5.256], [1.552, 2.692, -5.261], [3.101, 5.382, -5.276], [-6.215, 3.585, -4.685], [3.108, 3.589, -4.69], [-3.104, 3.586, -4.69], [-1.552, 6.271, -4.681], [-1.559, 0.898, -4.688], [0.001, 3.588, -4.685], [1.551, 6.274, -4.687], [-6.212, 3.586, -2.781], [3.106, 3.586, -2.781], [-3.106, 3.586, -2.781], [-1.553, 6.276, -2.781], [-1.553, 0.897, -2.781], [0.0, 3.586, -2.781], [1.553, 6.276, -2.781], [-4.659, 2.69, -2.193], [-3.106, 5.38, -2.193], [-1.553, 2.69, -2.193], [0.0, 5.38, -2.193], [0.0, 0.0, -2.193], [1.553, 2.69, -2.193], [3.106, 5.38, -2.193], [-4.659, 2.69, -0.294], [-3.106, 5.38, -0.294], [-1.553, 2.69, -0.294], [0.0, 5.38, -0.294], [0.0, 0.0, -0.294], [1.553, 2.69, -0.294], [3.106, 5.38, -0.294], [-6.212, 3.586, 0.294], [3.106, 3.586, 0.294], [-3.106, 3.586, 0.294], [-1.553, 6.276, 0.294], [-1.553, 0.897, 0.294], [0.0, 3.586, 0.294], [1.553, 6.276, 0.294], [-6.212, 3.586, 2.193], [3.106, 3.586, 2.193], [-3.106, 3.586, 2.193], [-1.553, 6.276, 2.193], [-1.553, 0.897, 2.193], [0.0, 3.586, 2.193], [1.553, 6.276, 2.193], [-4.659, 2.69, 2.781], [-3.106, 5.38, 2.781], [-1.553, 2.69, 2.781], [0.0, 5.38, 2.781], [0.0, 0.0, 2.781], [1.553, 2.69, 2.781], [3.106, 5.38, 2.781], [-4.656, 2.686, 4.686], [-3.109, 5.378, 4.685], [-1.557, 2.688, 4.686], [0.003, 5.38, 4.684], [-0.004, -0.0, 4.688], [1.555, 2.691, 4.687], [3.103, 5.381, 4.687], [-6.209, 3.583, 5.256], [3.107, 3.591, 5.268], [-3.107, 3.586, 5.269], [-1.552, 6.272, 5.258], [-1.558, 0.896, 5.27], [-0.003, 3.586, 5.259], [1.552, 6.275, 5.28], [-6.201, 3.576, 7.154], [-1.557, 6.264, 7.157], [-0.012, 3.583, 7.158], [-3.106, 3.59, 7.18], [3.112, 3.603, 7.179], [-1.572, 0.894, 7.182], [1.56, 6.275, 7.198], [1.547, 2.686, 7.713], [-1.551, 8.061, 7.712], [-1.554, 2.689, 7.755], [-0.007, 5.372, 7.759], [-3.107, 5.384, 7.752], [-4.653, 2.695, 7.77], [3.099, 5.379, 7.799], [1.6, 2.706, 9.584], [6.163, 5.391, 9.586], [0.027, 5.409, 9.658], [-1.599, 2.663, 9.675], [-3.152, 5.356, 9.675], [-4.594, 2.671, 9.699], [3.093, 5.372, 9.782], [-6.226, 3.58, 10.13], [0.015, 3.57, 10.181], [-1.57, 6.288, 10.186], [-1.534, 0.888, 10.21], [3.086, 3.556, 10.23], [1.524, 6.291, 10.26], [-3.079, 3.606, 10.255], [-6.285, 3.598, 12.021], [0.075, 3.353, 12.07], [-1.633, 6.348, 12.106], [-1.034, 0.962, 12.388], [2.865, 3.005, 12.411], [0.907, 6.614, 12.43], [-2.406, 3.948, 12.428], [3.007, 5.338, 13.118], [-3.851, 2.728, 14.278], [-0.938, 3.835, 14.524], [-4.749, 4.997, 14.744], [-0.621, 1.461, 14.753], [0.156, 6.973, 14.79], [2.896, 5.33, 15.588], [0.527, 5.007, 16.319], [-3.357, 6.291, 16.358], [-6.447, 3.691, 16.2], [-2.56, 2.21, 16.327], [-1.827, 4.55, 16.931], [0.982, 2.965, 17.706], [-4.535, 2.936, 17.689], [-1.766, 7.686, 17.687], [1.002, 6.152, 18.506], [3.202, 3.408, 18.549], [-1.701, 1.321, 18.512], [-1.754, 4.509, 19.38], [-4.091, 4.066, 19.942], [-0.202, 2.721, 19.948], [2.907, 5.424, 19.948], [-0.979, 6.762, 19.915], [-6.418, 3.619, 20.533], [-3.634, 2.059, 21.345], [4.816, 4.68, 21.343], [1.302, 4.138, 21.363], [-3.628, 5.213, 22.169], [-1.429, 2.546, 22.19], [-0.208, 5.851, 22.146], [-6.404, 3.63, 22.965]]}}, {"contact_face": "(111)", "contact_strains_percent": [-3.6, -3.6], "area_angstrom2": 58.5, "formula": "Al63As29N63Pd13", "electron_barrier_eV": 2.55, "hole_barrier_eV": 3.06, "interface_energy_J_per_m2": 2.31, "rough_electron_barrier_at_the_opposite_face_eV": 2.14, "k_mesh": [4, 4, 1], "largest_force_eV_per_angstrom": 0.037, "relaxation_settled": true, "thickest_mixed_layer_angstrom": 0.0, "contact_atoms": 42, "contact_atoms_over_3.6_angstrom_from_the_semiconductors": 29, "structure_from_the_learned_potential": {"lattice_angstrom": [[-7.765, -2.69, 0.0], [-1.553, -8.069, 0.0], [2.34, -2.074, 36.017]], "species": ["As", "Pd", "Pd", "Pd", "Pd", "As", "As", "As", "Pd", "As", "As", "As", "Al", "Al", "Al", "Al", "Al", "Al", "Al", "N", "N", "N", "N", "N", "N", "N", "Al", "Al", "Al", "Al", "Al", "Al", "Al", "N", "N", "N", "N", "N", "N", "N", "Al", "Al", "Al", "Al", "Al", "Al", "Al", "N", "N", "N", "N", "N", "N", "N", "Al", "Al", "Al", "Al", "Al", "Al", "Al", "N", "N", "N", "N", "N", "N", "N", "Al", "Al", "Al", "Al", "Al", "Al", "Al", "N", "N", "N", "N", "N", "N", "N", "Al", "Al", "Al", "Al", "Al", "Al", "Al", "N", "N", "N", "N", "N", "N", "N", "Al", "Al", "Al", "Al", "Al", "Al", "Al", "N", "N", "N", "N", "N", "N", "N", "Al", "Al", "Al", "Al", "Al", "Al", "Al", "N", "N", "N", "N", "N", "N", "N", "Al", "Al", "Al", "Al", "Al", "Al", "Al", "N", "N", "N", "N", "N", "N", "N", "As", "As", "As", "As", "As", "Pd", "Pd", "Pd", "Pd", "As", "As", "As", "As", "As", "As", "As", "As", "As", "Pd", "Pd", "Pd", "Pd", "As", "As", "As", "As", "As", "As", "As", "As"], "cartesian_positions_angstrom": [[-7.363, -2.619, -14.529], [-6.592, -4.823, -15.04], [-3.525, -7.469, -14.876], [-7.388, -8.88, -14.828], [-2.745, -3.45, -14.666], [-4.315, -2.175, -13.087], [-2.876, -5.612, -12.842], [-1.126, -2.93, -12.703], [-2.405, -8.311, -12.476], [-8.236, -7.986, -12.668], [-4.851, -8.06, -12.728], [-6.628, -4.576, -12.574], [-4.642, -2.667, -10.339], [-7.786, -2.721, -10.169], [-3.1, -5.384, -10.262], [-1.547, -2.701, -10.206], [-4.619, -8.061, -10.232], [-6.232, -5.349, -10.174], [-7.777, -8.081, -10.207], [-6.21, -7.164, -9.703], [-4.648, -4.459, -9.731], [-3.109, -1.796, -9.694], [-7.756, -9.89, -9.714], [-1.564, -4.494, -9.647], [-3.103, -7.146, -9.618], [-7.784, -4.499, -9.582], [-6.208, -7.173, -7.748], [-4.65, -4.472, -7.762], [-7.757, -9.871, -7.754], [-3.11, -1.797, -7.751], [-3.108, -7.162, -7.71], [-1.56, -4.485, -7.728], [-7.771, -4.487, -7.687], [-7.761, -8.076, -7.198], [-4.663, -8.075, -7.184], [-6.196, -5.381, -7.189], [-4.658, -2.691, -7.188], [-3.115, -5.37, -7.17], [-9.311, -10.751, -7.172], [-1.565, -2.694, -7.166], [-7.762, -8.071, -5.268], [-6.203, -5.381, -5.263], [-4.659, -2.69, -5.265], [-4.661, -8.074, -5.263], [-3.109, -5.376, -5.256], [-1.558, -2.692, -5.253], [0.004, 0.005, -5.254], [-1.551, -4.487, -4.692], [-7.762, -4.484, -4.698], [-7.762, -9.86, -4.692], [-6.211, -7.174, -4.695], [-4.66, -4.48, -4.688], [-3.109, -1.795, -4.689], [-3.109, -7.173, -4.694], [-1.553, -4.483, -2.781], [-7.765, -4.483, -2.781], [-7.765, -9.863, -2.781], [-6.212, -7.173, -2.781], [-4.659, -4.483, -2.781], [-3.106, -1.793, -2.781], [-3.106, -7.173, -2.781], [-7.765, -8.069, -2.193], [-6.212, -5.38, -2.193], [-4.659, -2.69, -2.193], [-4.659, -8.069, -2.193], [-3.106, -5.38, -2.193], [-1.553, -2.69, -2.193], [0.0, 0.0, -2.193], [-7.765, -8.069, -0.294], [-6.212, -5.38, -0.294], [-4.659, -2.69, -0.294], [-4.659, -8.069, -0.294], [-3.106, -5.38, -0.294], [-1.553, -2.69, -0.294], [0.0, 0.0, -0.294], [-1.553, -4.483, 0.294], [-7.765, -4.483, 0.294], [-7.765, -9.863, 0.294], [-6.212, -7.173, 0.294], [-4.659, -4.483, 0.294], [-3.106, -1.793, 0.294], [-3.106, -7.173, 0.294], [-1.553, -4.483, 2.193], [-7.765, -4.483, 2.193], [-7.765, -9.863, 2.193], [-6.212, -7.173, 2.193], [-4.659, -4.483, 2.193], [-3.106, -1.793, 2.193], [-3.106, -7.173, 2.193], [-7.765, -8.069, 2.781], [-6.212, -5.38, 2.781], [-4.659, -2.69, 2.781], [-4.659, -8.069, 2.781], [-3.106, -5.38, 2.781], [-1.553, -2.69, 2.781], [0.0, 0.0, 2.781], [-7.764, -8.072, 4.676], [-6.207, -5.376, 4.678], [-4.664, -2.696, 4.683], [-4.655, -8.068, 4.669], [-3.108, -5.377, 4.682], [-1.551, -2.688, 4.671], [0.003, -0.001, 4.669], [-1.551, -4.479, 5.276], [-7.766, -4.48, 5.281], [-7.773, -9.864, 5.287], [-6.209, -7.173, 5.27], [-4.661, -4.487, 5.299], [-3.106, -1.792, 5.264], [-3.099, -7.178, 5.274], [-3.121, -1.793, 7.141], [-6.213, -7.162, 7.152], [-3.081, -7.177, 7.156], [-1.551, -4.485, 7.161], [-7.765, -4.48, 7.168], [-7.769, -9.868, 7.184], [-4.663, -4.485, 7.214], [-4.645, -8.064, 7.753], [-4.656, -2.671, 7.762], [-7.753, -8.06, 7.765], [-3.086, -5.401, 7.762], [-1.565, -2.676, 7.769], [-6.241, -5.391, 7.793], [-0.005, -0.018, 7.842], [-4.614, -8.067, 9.597], [-1.577, -2.668, 9.626], [-7.738, -8.114, 9.635], [-3.169, -5.351, 9.648], [-4.709, -2.737, 9.669], [-6.158, -5.341, 9.695], [-7.714, -2.681, 9.761], [-1.559, -4.469, 10.146], [-4.655, -4.479, 10.169], [-7.753, -9.843, 10.26], [-3.122, -1.769, 10.248], [-6.158, -7.177, 10.252], [-3.087, -7.166, 10.316], [-7.794, -4.531, 10.356], [-1.315, -4.447, 12.007], [-5.715, -7.425, 12.091], [-3.579, -1.806, 12.143], [-3.284, -7.022, 12.269], [-7.933, -4.921, 12.282], [-7.792, -9.33, 12.49], [-1.814, -1.028, 13.704], [-2.768, -5.044, 13.89], [-6.429, -6.17, 14.043], [-5.723, -3.138, 14.039], [-8.081, -7.998, 14.506], [-2.258, -3.045, 15.239], [-4.955, -7.771, 15.273], [-7.767, -3.137, 15.357], [-3.523, -6.009, 16.062], [-4.467, -2.696, 16.128], [-6.964, -5.217, 16.22], [-8.107, -8.255, 16.971], [-1.128, -3.319, 17.554], [-5.787, -8.698, 17.509], [-1.894, -7.323, 17.531], [-4.98, -4.634, 17.575], [-1.9, -1.074, 18.131], [-5.482, -6.662, 18.898], [-6.508, -3.237, 19.003], [-3.017, -4.048, 19.004], [-6.62, -9.539, 19.825], [-7.708, -6.26, 19.831], [-2.223, -6.192, 19.781], [-1.968, -1.056, 20.565]]}, "structure_relaxed_in_r2scan": {"lattice_angstrom": [[-7.765, -2.69, 0.0], [-1.553, -8.069, 0.0], [2.413, -2.074, 36.047]], "species": ["As", "Pd", "Pd", "Pd", "Pd", "As", "As", "As", "Pd", "As", "As", "As", "Al", "Al", "Al", "Al", "Al", "Al", "Al", "N", "N", "N", "N", "N", "N", "N", "Al", "Al", "Al", "Al", "Al", "Al", "Al", "N", "N", "N", "N", "N", "N", "N", "Al", "Al", "Al", "Al", "Al", "Al", "Al", "N", "N", "N", "N", "N", "N", "N", "Al", "Al", "Al", "Al", "Al", "Al", "Al", "N", "N", "N", "N", "N", "N", "N", "Al", "Al", "Al", "Al", "Al", "Al", "Al", "N", "N", "N", "N", "N", "N", "N", "Al", "Al", "Al", "Al", "Al", "Al", "Al", "N", "N", "N", "N", "N", "N", "N", "Al", "Al", "Al", "Al", "Al", "Al", "Al", "N", "N", "N", "N", "N", "N", "N", "Al", "Al", "Al", "Al", "Al", "Al", "Al", "N", "N", "N", "N", "N", "N", "N", "Al", "Al", "Al", "Al", "Al", "Al", "Al", "N", "N", "N", "N", "N", "N", "N", "As", "As", "As", "As", "As", "Pd", "Pd", "Pd", "Pd", "As", "As", "As", "As", "As", "As", "As", "As", "As", "Pd", "Pd", "Pd", "Pd", "As", "As", "As", "As", "As", "As", "As", "As"], "cartesian_positions_angstrom": [[-7.408, -2.661, -14.531], [-6.599, -4.839, -15.074], [-3.566, -7.487, -14.85], [-7.413, -8.935, -14.844], [-2.743, -3.449, -14.63], [-4.335, -2.206, -13.055], [-2.931, -5.535, -12.906], [-1.125, -2.966, -12.692], [-2.422, -8.359, -12.481], [-8.265, -8.042, -12.688], [-4.872, -8.077, -12.706], [-6.642, -4.586, -12.603], [-4.64, -2.662, -10.382], [-7.794, -2.723, -10.209], [-3.095, -5.378, -10.31], [-1.541, -2.698, -10.236], [-4.606, -8.064, -10.252], [-6.23, -5.344, -10.214], [-7.78, -8.085, -10.243], [-6.21, -7.165, -9.702], [-4.644, -4.458, -9.728], [-3.105, -1.799, -9.679], [-7.758, -9.891, -9.705], [-1.562, -4.492, -9.643], [-3.101, -7.131, -9.615], [-7.778, -4.498, -9.578], [-6.209, -7.171, -7.775], [-4.647, -4.47, -7.791], [-7.756, -9.873, -7.78], [-3.108, -1.799, -7.771], [-3.105, -7.155, -7.731], [-1.559, -4.486, -7.752], [-7.77, -4.486, -7.709], [-7.759, -8.075, -7.189], [-4.661, -8.073, -7.18], [-6.194, -5.379, -7.18], [-4.659, -2.69, -7.178], [-3.114, -5.366, -7.158], [-9.312, -10.75, -7.163], [-1.562, -2.695, -7.155], [-7.762, -8.071, -5.277], [-6.202, -5.38, -5.272], [-4.659, -2.69, -5.274], [-4.661, -8.072, -5.273], [-3.109, -5.374, -5.263], [-1.558, -2.692, -5.261], [0.004, 0.006, -5.264], [-1.549, -4.486, -4.681], [-7.761, -4.483, -4.688], [-7.761, -9.86, -4.682], [-6.211, -7.173, -4.686], [-4.659, -4.479, -4.677], [-3.108, -1.792, -4.68], [-3.108, -7.172, -4.684], [-1.553, -4.483, -2.781], [-7.765, -4.483, -2.781], [-7.765, -9.863, -2.781], [-6.212, -7.173, -2.781], [-4.659, -4.483, -2.781], [-3.106, -1.793, -2.781], [-3.106, -7.173, -2.781], [-7.765, -8.069, -2.193], [-6.212, -5.38, -2.193], [-4.659, -2.69, -2.193], [-4.659, -8.069, -2.193], [-3.106, -5.38, -2.193], [-1.553, -2.69, -2.193], [0.0, 0.0, -2.193], [-7.765, -8.069, -0.294], [-6.212, -5.38, -0.294], [-4.659, -2.69, -0.294], [-4.659, -8.069, -0.294], [-3.106, -5.38, -0.294], [-1.553, -2.69, -0.294], [0.0, 0.0, -0.294], [-1.553, -4.483, 0.294], [-7.765, -4.483, 0.294], [-7.765, -9.863, 0.294], [-6.212, -7.173, 0.294], [-4.659, -4.483, 0.294], [-3.106, -1.793, 0.294], [-3.106, -7.173, 0.294], [-1.553, -4.483, 2.193], [-7.765, -4.483, 2.193], [-7.765, -9.863, 2.193], [-6.212, -7.173, 2.193], [-4.659, -4.483, 2.193], [-3.106, -1.793, 2.193], [-3.106, -7.173, 2.193], [-7.765, -8.069, 2.781], [-6.212, -5.38, 2.781], [-4.659, -2.69, 2.781], [-4.659, -8.069, 2.781], [-3.106, -5.38, 2.781], [-1.553, -2.69, 2.781], [0.0, 0.0, 2.781], [-7.767, -8.073, 4.682], [-6.209, -5.376, 4.686], [-4.667, -2.697, 4.692], [-4.658, -8.069, 4.675], [-3.111, -5.377, 4.691], [-1.554, -2.688, 4.678], [0.002, -0.001, 4.674], [-1.552, -4.479, 5.266], [-7.767, -4.479, 5.268], [-7.775, -9.864, 5.279], [-6.211, -7.174, 5.26], [-4.663, -4.486, 5.293], [-3.109, -1.791, 5.254], [-3.101, -7.179, 5.262], [-3.125, -1.79, 7.142], [-6.218, -7.165, 7.153], [-3.083, -7.181, 7.156], [-1.551, -4.485, 7.164], [-7.77, -4.479, 7.166], [-7.773, -9.869, 7.192], [-4.667, -4.485, 7.229], [-4.649, -8.061, 7.735], [-4.658, -2.668, 7.746], [-7.756, -8.063, 7.748], [-3.087, -5.404, 7.735], [-1.57, -2.675, 7.738], [-6.249, -5.393, 7.768], [-0.007, -0.018, 7.819], [-4.622, -8.064, 9.599], [-1.58, -2.665, 9.61], [-7.752, -8.115, 9.643], [-3.167, -5.358, 9.637], [-4.713, -2.727, 9.68], [-6.176, -5.347, 9.69], [-7.723, -2.683, 9.767], [-1.564, -4.466, 10.102], [-4.662, -4.483, 10.105], [-7.761, -9.846, 10.244], [-3.118, -1.766, 10.218], [-6.175, -7.18, 10.218], [-3.098, -7.167, 10.288], [-7.8, -4.53, 10.321], [-1.396, -4.42, 12.006], [-5.796, -7.462, 12.091], [-3.506, -1.83, 12.15], [-3.342, -7.007, 12.259], [-7.932, -4.902, 12.283], [-7.832, -9.227, 12.513], [-1.807, -1.005, 13.707], [-2.831, -4.997, 13.949], [-6.396, -6.162, 14.078], [-5.711, -3.078, 14.06], [-8.139, -7.891, 14.525], [-2.246, -3.008, 15.284], [-4.919, -7.762, 15.289], [-7.754, -3.152, 15.378], [-3.492, -6.012, 16.129], [-4.461, -2.7, 16.167], [-6.917, -5.222, 16.265], [-8.064, -8.26, 16.958], [-1.076, -3.321, 17.594], [-5.747, -8.709, 17.548], [-1.842, -7.326, 17.58], [-4.953, -4.642, 17.61], [-1.852, -1.077, 18.159], [-5.46, -6.67, 18.939], [-6.479, -3.248, 19.029], [-2.957, -4.079, 19.024], [-6.576, -9.558, 19.86], [-7.678, -6.274, 19.853], [-2.136, -6.208, 19.84], [-1.931, -1.096, 20.583]]}}], "notes_on_the_results": {"notes": ["the search could add or remove atoms at the chemical potentials given, as if from a reservoir, and the interface energy includes what that gained; had the two crystals been their only source, with pure elements left over, the same cells would give 2.32 J/m², or less if those elements reacted in turn"]}, "run_times": ["structure search with the learned potential PET-MAD, 2 runs (168 to 175 atoms): 759 to 844 s each on 16 vCPUs (AMD EPYC).", "r²SCAN relaxation in our DFT code, 2 runs (168 to 175 atoms): 400 to 485 s each on 16 vCPUs (Intel Xeon).", "r²SCAN single point in our DFT code (175 atoms): 1,208 s on 16 vCPUs (Intel Xeon).", "r²SCAN single point in our DFT code (168 atoms): 466 s on 16 vCPUs (Intel Xeon)."]}